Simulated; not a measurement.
{"step": "As–H + H₂O → As–OH + H₂", "site": "a dangling bond on As, backed by two Ga and one In", "place": "1.1 Å into the In₀.₅Ga₀.₅As from interface 2, the lower (110) face of In₀.₅Ga₀.₅As under Al₂O₃", "stack": "Al₂O₃ on In₀.₅Ga₀.₅As(110)", "series": ["a molecule that takes the H off one passivated site (at H120, a dangling bond on As, backed by two Ga and one In) in a stack of Al₂O₃ on In₀.₅Ga₀.₅As(110), by the molecule", "the step X–H + H₂O → X–OH + H₂ (X is the site's own atom), at the dangling bonds in a stack of Al₂O₃ on In₀.₅Ga₀.₅As(110)"], "model": "The clean cell has 262 atoms and is 11.8 × 12.5 Å in the plane. It repeats 18 Å of In₀.₅Ga₀.₅As and 12 Å of amorphous Al₂O₃, with no vacuum. The cell is a periodic stack of 18 Å of In₀.₅Ga₀.₅As(110), at its own r²SCAN lattice in the plane, and 12 Å of amorphous Al₂O₃, of about 3.2 g/cm³. The alloy is ordered, with In and Ga in alternate (110) planes, and Ga in the outer ones. The channel's two faces have 8 Ga–O, 4 As–Al, 2 Ga–H and 2 As–H bonds. The film has just enough oxygen to close every shell. The learned potentials NEP89 and PET-MAD melted the film and cooled it over about 110 ps, with restraints that kept the faces' chosen bonds, the layers and a small dipole, and kept it from crystallising. It was chosen from several such quenches for a clean gap and a weak field in the channel, in r²SCAN. r²SCAN made and undid 12 defects in it, to let it settle, and relaxed its atoms and its period. A real interface has many local structures, and this is only one model. Its faces' As was allowed to bond to the film's metal but not to O, which sets a large dipole. Six As and two Ga atoms there are threefold. In HSE06 the film's bands, and probably its defects' levels with them, lie 1.5 eV lower against the channel than on a cation-terminated (001) face, and the barrier for electrons is 1.2 eV in place of 2.8. Measured barriers are nearer the latter.", "method": "Plane-wave PAW DFT in our DFT code, with waves that fade out about a cutoff of 510 eV and end at 561, the one k-point (¼, ¼, ¼) and 0.01 eV of Gaussian smearing. A model of springs sketched routes for this step, with its possible partners and the sides from which they meet. PET-MAD and another learned potential followed those, and proposed 3 routes. The meta-GGA r²SCAN took a single point at each one's top, and relaxed the ends of the lowest 1, with all atoms free in a fixed lattice. It ran a climbing-image nudged elastic band of five inner images on 1 of them. The screened hybrid HSE06 then relaxed that route's ends and band again. The values in the double range-separated hybrid HISS are single points on HSE06's structures. The values in r²SCAN+rVV10 and the GGA RPBE are single points on r²SCAN's structures. The periodic images of each stage's fitted dipole are removed by this study's own model of layered dielectrics. Every functional's start, top and end were solved with a search for lower electronic states. This is one step at one site of one model, and another mechanism can be lower. The energies have no vibrations, tunnelling or temperature.", "known_errors": "Against 10 measured activation energies of H₂'s reaction with dangling bonds and of the H's loss, with zero-point terms, HSE06 was 0.35 eV off on average (16% of their size). That missed our marks, but beat predicting no change between like cases. The others' mean misses were: HISS 0.36 eV (17%), r²SCAN 0.39 eV (18%). At the Si and Ge of a channel, its barriers counted from H₂ in the gas were on average 0.33 eV too low (21%), and its energies to free an H atom 0.48 eV too high (18%). Some of the measured barriers count from H₂ dissolved in the oxide, which could move that first error by 0.1 eV (6%) either way. Those are all in Si, SiGe, SiC or SiO₂, and no other material's, passivant's or step's energy was checked. In 162 cases drawn at random, a wider search from another seed found a top over 0.1 eV lower in r²SCAN for 11, by up to 1.05 eV (65% of its barrier). In 124 cases, VASP's r²SCAN barrier on the same structures differed by 0.01 eV on average (0.9%).", "notes": ["In HSE06 and r²SCAN the program warned that an end may lie above its minimum, which would make the barrier from it too low.", "In HSE06 the path passes a well of at least 0.32 eV, so it is more than one step, and only one of its tops was climbed.", "In HSE06 the path dips at least 0.32 eV under its start on that side of the top, so the barrier from that dip is higher.", "In r²SCAN the path passes a well of at least 0.23 eV, so it is more than one step, and only one of its tops was climbed.", "In r²SCAN the path dips at least 0.23 eV under its start on that side of the top, so the barrier from that dip is higher.", "An H lies between its bonds at only one of HSE06's and r²SCAN's tops. So r²SCAN's zero-point terms may not suit the hybrids' barriers, and neither the hybrids' rates nor an isotope ratio is given.", "In HSE06, HISS, r²SCAN, r²SCAN+rVV10 and RPBE the top has a hole in the stack's own bands, or on atoms further from the site. Its energy then may depend on this thin cell, so no barrier or reaction energy uses it."], "conventions": "The reaction energy is the end's less the start's. Each is this route's own local minimum, with the reactants or the products side by side, and their lowest form can lie well under it. Atoms keep their numbers in the clean stack, but for added ones and the site's own H, which follow those, and z runs across the layers. Each near atom is given in one periodic image, so a bond may cross the cell's edge. An IAO charge is an atom's charge in our DFT code's intrinsic atomic orbitals.", "bonds_in_HSE06": {"broken": ["As9–H263", "Al127–O196", "Al127–O200", "Al149–O264", "O264–H266"], "formed": ["As9–O264", "Al143–O264", "H263–H266"]}, "reaction_energy_eV": {"HSE06": 0.92, "HISS": 0.86, "r²SCAN": 0.86, "r²SCAN+rVV10": 0.86, "RPBE": 0.92}, "eV over the neutral passivated site alone and H₂O in the gas": {"start": {"HSE06": -0.08, "HISS": -0.2, "r²SCAN": -0.27, "r²SCAN+rVV10": -0.48, "RPBE": 0.6}, "end": {"HSE06": 0.84, "HISS": 0.65, "r²SCAN": 0.59, "r²SCAN+rVV10": 0.38, "RPBE": 1.52}}, "agreement_of_the_functionals": {"all_give_the_reaction_energy_one_sign": true}, "paths": {"HSE06": {"distance_along_it_angstrom": [0.0, 3.34, 7.01, 9.75, 13.31, 16.43, 20.44], "uncorrected_energy_eV": [0.0, -0.32, 0.58, 2.0, 1.13, 1.02, 0.92], "lengths_angstrom": {"As9–H263": [1.51, 1.5, 2.8, 3.46, 3.56, 3.76, 3.44], "As9–O264": [3.07, 3.05, 2.96, 2.88, 1.89, 1.84, 1.85], "Al127–O196": [2.16, 2.11, 3.07, 2.07, 2.22, 3.0, 2.98], "Al127–O200": [2.22, 2.2, 2.41, 2.26, 2.24, 2.53, 2.53], "Al143–O264": [3.46, 3.37, 3.39, 3.26, 3.07, 2.05, 2.01], "Al149–O264": [1.99, 1.98, 1.86, 1.93, 2.27, 3.33, 3.44], "H263–H266": [5.07, 2.44, 2.56, 1.48, 0.75, 0.75, 0.75], "O264–H266": [0.98, 0.97, 1.0, 0.98, 2.02, 2.25, 2.34]}}, "r²SCAN": {"distance_along_it_angstrom": [0.0, 3.33, 6.27, 10.02, 13.34, 16.33, 21.85], "uncorrected_energy_eV": [0.0, -0.23, 0.01, -0.1, 1.78, 0.89, 0.86], "lengths_angstrom": {"As9–H263": [1.51, 1.5, 1.51, 4.5, 3.62, 3.48, 3.34], "As9–O264": [3.02, 3.1, 3.17, 2.95, 2.52, 1.9, 1.87], "Al127–O196": [2.15, 2.14, 2.99, 3.05, 2.04, 2.88, 2.96], "Al127–O200": [2.22, 2.24, 2.39, 2.44, 2.24, 2.4, 2.52], "Al143–O264": [3.44, 3.5, 3.41, 3.48, 3.23, 3.01, 2.0], "Al149–O264": [1.99, 1.99, 1.89, 1.87, 1.91, 2.29, 3.5], "H263–H266": [4.97, 3.16, 1.65, 3.46, 0.88, 0.75, 0.75], "O264–H266": [0.98, 0.98, 0.97, 1.01, 1.37, 2.25, 2.17]}}}, "hydrogen's_vibrations_in_r²SCAN": {"moving_atoms_with_all_others_held": ["H263", "H266"], "harmonic_modes_per_cm": {"start": [572, 637, 664, 1185, 2177, 3461], "top": ["418i", 512, 878, 1151, 1370, 2304], "end": [183, 302, 361, 484, 641, 4323]}, "zero_point_energy_to_add_eV": {"barrier": {"H": -0.154, "D": -0.109}, "reverse_barrier": {"H": -0.005, "D": -0.003}, "reaction_energy": {"H": -0.149, "D": -0.105}}}, "electrons_in_HSE06": {"gap of In₀.₅Ga₀.₅As, eV": 0.52, "start": {"iao_charges": {"H263": 0.02, "O264": -0.67, "H265": 0.37, "H266": 0.41, "As9": -0.09}}, "top": {"iao_charges": {"H263": -0.15, "O264": -0.65, "H265": 0.38, "H266": 0.38, "As9": -0.23}, "hirshfeld_spins": {"As16": 0.21, "As6": -0.17, "H263": 0.06, "Ga4": 0.05}}, "end": {"iao_charges": {"H263": 0.04, "O264": -0.69, "H265": 0.4, "H266": -0.03, "As9": 0.31}}}, "ends_in_HSE06": {"start": [{"atom": "H263", "bonds_angstrom": {"As9": 1.514}}, {"atom": "O264", "bonds_angstrom": {"H265": 0.973, "H266": 0.976, "Al149": 1.994}, "bond_angles_degrees": [89.7, 102.7, 117.6]}, {"atom": "H265", "bonds_angstrom": {"O264": 0.973}}, {"atom": "H266", "bonds_angstrom": {"O264": 0.976}}, {"atom": "As9", "bonds_angstrom": {"H263": 1.514, "Ga8": 2.466, "Ga10": 2.539, "In19": 2.647}, "bond_angles_degrees": [77.5, 80.9, 82.8, 115.3, 115.6, 120.8]}], "end": [{"atom": "H263", "bonds_angstrom": {"H266": 0.748}}, {"atom": "O264", "bonds_angstrom": {"H265": 0.965, "As9": 1.852, "Al143": 2.011}, "bond_angles_degrees": [105.8, 109.3, 139.4]}, {"atom": "H265", "bonds_angstrom": {"O264": 0.965}}, {"atom": "H266", "bonds_angstrom": {"H263": 0.748}}, {"atom": "As9", "bonds_angstrom": {"O264": 1.852, "Ga8": 2.449, "Ga10": 2.561, "In19": 2.671}, "bond_angles_degrees": [91.2, 103.2, 110.6, 111.7, 114.9, 121.5]}]}, "near_atoms_in_HSE06_angstrom": {"start": {"H266": [-0.37, -0.64, -0.33], "O264": [0.37, -0.02, -0.48], "H263": [3.06, 1.72, 2.58], "H265": [1.15, -0.61, -0.47], "Al149": [-0.39, 0.45, -2.27], "O117": [-1.6, -0.71, -1.67], "As9": [2.21, 1.64, 1.32], "O228": [0.09, 2.16, -1.87], "Ga4": [-3.0, -0.32, 1.22], "As12": [1.83, -2.43, 0.7], "As16": [-1.24, -0.37, 2.96], "O146": [0.94, -0.48, -3.18], "Ga10": [3.39, -0.61, 1.16], "In19": [0.22, 1.76, 3.06], "Al143": [1.75, 2.53, -2.38], "O133": [2.87, 1.17, -2.09], "In21": [0.41, -2.42, 2.9], "Al257": [-2.51, -1.75, -2.65], "O196": [-1.23, 1.17, -3.73], "Al162": [-1.23, 3.44, -2.0], "Al194": [2.78, -0.2, -3.3], "O121": [4.42, -0.49, -0.59], "Al152": [4.54, 1.18, -1.31], "O119": [1.88, 4.18, -1.82], "O207": [-0.74, 4.8, -1.07], "Ga8": [3.45, 3.74, 0.99], "O170": [4.52, 2.87, -0.59], "Al127": [-0.22, 2.77, -4.76], "Al221": [0.8, 5.5, -1.23], "As22": [4.87, -0.39, 3.07], "As31": [1.96, 1.77, 5.04], "Ga36": [3.36, -0.31, 5.04], "In13": [-5.46, 1.75, 2.88], "O200": [-2.11, 2.88, -5.92], "As20": [4.86, 3.88, 2.99], "Ga34": [3.37, 3.85, 5.01]}, "top, those over 0.1 Å from the start": {"H266": [0.0, 0.0, 0.0], "O264": [0.59, -0.17, -0.76], "H263": [-1.12, 0.22, 0.93], "H265": [0.76, -1.13, -0.72], "O117": [-1.66, -0.67, -1.74], "As9": [1.96, 1.78, 0.85], "Ga4": [-2.71, -0.12, 0.99], "As12": [1.87, -2.35, 0.8], "As16": [-1.04, -0.27, 3.22], "Ga10": [3.26, -0.33, 1.15], "In19": [0.52, 1.83, 2.99], "Al143": [1.7, 2.49, -2.29], "Ga8": [3.41, 3.65, 1.16], "As22": [4.85, -0.26, 3.02], "As31": [2.11, 1.84, 5.08], "Ga36": [3.45, -0.25, 5.05], "As20": [4.93, 3.94, 3.04], "Ga34": [3.47, 3.93, 5.04]}, "end, those over 0.1 Å from the start": {"H266": [0.15, 0.2, 0.37], "O264": [1.31, 2.14, -0.25], "H263": [-0.19, -0.36, 0.01], "H265": [0.56, 2.7, -0.03], "Al149": [-0.53, 0.33, -2.52], "O117": [-1.48, -0.81, -1.61], "O228": [-0.08, 2.02, -2.21], "Ga4": [-2.88, -0.31, 1.22], "As12": [1.75, -2.38, 0.59], "In19": [0.3, 1.75, 3.17], "Al143": [1.69, 2.44, -2.2], "O196": [-1.41, 0.63, -3.96], "Al162": [-1.27, 3.38, -2.13], "O207": [-0.68, 4.58, -1.04], "Ga8": [3.54, 3.77, 1.16], "Al127": [0.09, 3.05, -4.83], "As31": [2.07, 1.79, 5.08], "As20": [4.98, 3.91, 3.08]}}, "run_times": ["r²SCAN relaxation in our DFT code (262 atoms): 150 s on 16 vCPUs (AMD EPYC).", "r²SCAN single point with a search for lower states in our DFT code, 4 runs (262 to 265 atoms): 126 to 478 s each on 32 vCPUs (AMD EPYC).", "sketches of the reaction's routes from a model of springs: 4 s on 2 vCPUs (Intel Xeon).", "searches for saddles and their ends with a learned potential, and not DFT (265 atoms): 183 s on one shared H100.", "r²SCAN single point in our DFT code, 3 runs (265 atoms): 75 to 109 s each on 16 vCPUs (AMD EPYC, Intel Xeon).", "r²SCAN relaxation of a reaction's end in our DFT code, 6 runs (265 atoms): 238 to 671 s each on 16 vCPUs (AMD EPYC, Intel Xeon, Intel Xeon 6975P-C).", "search of the reaction's routes with the learned potential PET-MAD (265 atoms): 997 s on 16 vCPUs (AMD EPYC).", "r²SCAN elastic band in our DFT code (265 atoms): 4,897 s on 32 vCPUs (AMD EPYC 9755).", "HSE06 single point with a search for lower states in our DFT code, 4 runs (265 atoms): 55 to 134 s each on one H100.", "HSE06 single point with a search for lower states in our DFT code (262 atoms): 987 s on 60 vCPUs (AMD EPYC).", "HSE06 relaxation in our DFT code (262 atoms): 30 s on one H200.", "HSE06 single point with a search for lower states in our DFT code (262 atoms): 59 s on one H200.", "HSE06 relaxation of a reaction's end in our DFT code, 2 runs (265 atoms): 24 to 32 s each on one H100.", "HSE06 elastic band in our DFT code (265 atoms): 440 s on one H100.", "HISS single point with a search for lower states in our DFT code, 4 runs (262 to 265 atoms): 70 to 125 s each on one H100.", "RPBE single point with a search for lower states in our DFT code, 4 runs (262 to 265 atoms): 125 to 752 s each on 32 vCPUs (Intel Xeon).", "r²SCAN+rVV10 single point with a search for lower states in our DFT code, 4 runs (262 to 265 atoms): 172 to 371 s each on 32 vCPUs (AMD EPYC, AMD EPYC 9755, Intel Xeon).", "r²SCAN displacements of hydrogen in our DFT code, 3 runs (265 atoms): 486 to 942 s each on 16 vCPUs (AMD EPYC, Intel Xeon)."]}